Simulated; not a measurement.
{"molecule": "MoH(CO)4", "what": "How tetracarbonylhydridomolybdenum ionises, takes up an electron and breaks into ions, in the gas", "formula": "C4HMoO4", "ligands": {"CO": "carbonyl"}, "about": "Each species is calculated as one molecule in vacuum, in its lowest form found. Molecules are chosen to fill series, and some have never been made.", "series": ["The ions of MH(CO)4, in the gas", "The ions of Mo(CO)4X, in the gas", "The ions of MoH(CO)ₙ, in the gas", "Ions by the loss of H from MH(CO)4, in the gas", "Ions by the loss of X from Mo(CO)4X, in the gas", "Ions by the loss of H from MoH(CO)ₙ, in the gas", "Ions by the loss of CO from MH(CO)4, in the gas", "Ions by the loss of CO from Mo(CO)4X, in the gas", "Ions by the loss of CO from MoH(CO)ₙ, in the gas"], "method": {"program": "PySCF 2.15.1, with density fitting. Our own code converges most of its orbitals, by direct minimisation, moves the atoms, and does some of its sums in a faster order.", "structures": "Relaxed in ωB97X-D3(BJ) and def2-TZVP (def2-SVP on C and H past 12 atoms), with core potentials beyond Kr, and with diffuse s and p functions for an anion. Differences of its forces gave the harmonic vibrations. Hirshfeld's charges and spins rest on spherical, spin-restricted Hartree–Fock atoms in their ground configurations, with fractional fillings.", "search": "A neutral's shapes, conformers and spins were searched with the learned potential OrbMol-v2, and then with DFT. Each ion was relaxed in its likely spins, first in def2-SVP, from the neutral's structure, from forms that the potential proposed and, with up to 8 atoms, from stretched and bent ones. It's the lowest form that any start reached, even if its bonds changed. Other isomers weren't searched for, and may lie lower.", "energies": "Differences of single points on those structures, with all electrons and scalar relativity (X2C), in x2c-TZVPPall with diffuse s, p and d functions (on H, x2c-TZVPall with a diffuse s). Each electronic state is the lowest found in ωB97X-D3(BJ), and the other methods start from it. Open shells are unrestricted, and so is a singlet where that was found to lower it. The main method is ωB97M-V, whose VV10 term is added after convergence, and B2GP-PLYP is a double hybrid. Each species has the spin that is lowest in ωB97M-V, unless all three other functionals put another lower. PBE0, and r²SCAN more so, tend to spread a hole or an extra electron too widely, which makes such ions too stable. An anion counts only if it holds its electron, in ωB97M-V and at its own structure, since the energy of one that doesn't depends on the basis.", "CCSD(T)": "On BHandHLYP's determinant of the same state, in x2c-QZVPPall with diffuse s to f functions (on H, x2c-TZVPPall with diffuse s and p). The empty orbitals are cut to the natural ones with fillings over about 10⁻⁴, and MP2 adds the rest. The valence is correlated, with the outer core of groups 1 to 12 and the filled d shell of groups 13 and 14. It isn't extrapolated to a complete basis.", "shared_terms": "Every method's value includes the same spin–orbit shift, from two-component X2C with Boettger's screening, in a split-valence basis, with 30% exact and 70% non-collinear Slater exchange, whose spin part is scaled where a transition metal's spin would otherwise change. In tests that scaling itself lowered a state by up to 0.14 eV (2% of an ionisation energy), and which states had it isn't recorded. The shift can also miss much of a degenerate level's lowering, which matters most in small radicals of heavy metals. Adiabatic values and thresholds are for 0 K, with the same unscaled zero-point energies. Vertical ones have none. An affinity is positive where the anion lies below the neutral.", "neutrals_whose_search_was_refined_in_PBE0-D3(BJ)_in_dft": ["Mo(CO)4", "MoH(CO)3", "CO"]}, "checks_against_measurements": ["On 24 measured vertical ionisation energies of transition metals' compounds (d⁰ and d¹⁰ halides and oxides, metallocenes and two carbonyls), ωB97M-V is off by a mean of 0.22 eV (2.3%), which passes the limit of 5% that was set beforehand, as do its trends. It had no case like this one, so this counts as unchecked.", "On 23 measured adiabatic ionisation energies of transition metals' compounds (small oxides, carbonyls, Cp compounds and three monofluorides), ωB97M-V is off by a mean of 0.22 eV (2.9%), which passes the limit of 5% that was set beforehand, as do its trends. It had no case like this one, so this counts as unchecked.", "On 36 measured adiabatic electron affinities of transition metals' compounds (mostly oxides and carbonyls, with only two halides), ωB97M-V is off by a mean of 0.20 eV (9.8%), which passes the limit of 12% that was set beforehand, as do its trends. It had no case like this one, so this counts as unchecked.", "On 14 measured vertical detachment energies (two thirds of them of metal halides' closed-shell anions), ωB97M-V is off by a mean of 0.13 eV (2.7%), but that is too few to judge. It gave no value for 1 more. Its mean signed error is -2.0%, and its largest is 0.22 eV. Its differences between related molecules are 17% off, and 5 of the 5 that are clearly not zero have the right sign. The other methods' mean errors are PBE0-D3(BJ) 11.1% on 14, r²SCAN-D4 15.0% on 14, B2GP-PLYP-D3(BJ) 5.4% on 14, CCSD(T) 1.2% on 14.", "On 16 measured thresholds of dissociative ionisation (of halomethanes, three hydrides and three carbonyls), ωB97M-V is off by a mean of 0.25 eV (2.1%), which passes the limit of 3% that was set beforehand, as do its trends. It had no case like this one, so this counts as unchecked.", "Vertical affinities and the other thresholds have no check of their own."], "check_of_the_search": "120 of these molecules, of up to 25 atoms, were drawn at random and calculated again from other starts, with twice the search. Of 63 main-group ones, 59 kept their ionisation energies and adiabatic affinity within 0.05 eV (about 0.5% of an ionisation energy), and in 1 a value changed by over 0.2 eV or only one search found the ion. Of 57 with a transition metal, 54 kept their ionisation energies and adiabatic affinity within 0.05 eV (about 0.5% of an ionisation energy), and in none a value changed by over 0.2 eV or only one search found the ion.", "check_in_a_second_code": "Psi4 1.11 repeated ωB97M-V's single points for 56 small molecules drawn at random, from its own first guess and with no search for the electronic state. Of 99 adiabatic ionisation energies and affinities, 88 agree within 0.02 eV (about 0.2% of an ionisation energy, or 1% of an affinity), and 9 differ by over 0.1 eV. In 8 of those Psi4's total energies are the higher, as they would be if it stopped in a higher state. The median difference is 0.3 meV. ", "doubts": ["Some of these results are doubtful; see the notes after them."], "ionisation": {"vertical_ionisation_energy": {"eV": {"ωB97M-V": 7.78, "PBE0-D3(BJ)": 8.08, "r²SCAN-D4": 8.19, "B2GP-PLYP-D3(BJ)": 8.08, "CCSD(T)": 7.92}, "agreement": "They agree on its sign, and span 0.41 eV (5% of ωB97M-V's).", "of_which_eV": {"spin–orbit": -0.01}}, "adiabatic_ionisation_energy": {"eV": {"ωB97M-V": 7.12, "PBE0-D3(BJ)": 7.34, "r²SCAN-D4": 7.48, "B2GP-PLYP-D3(BJ)": 7.32, "CCSD(T)": 7.22}, "agreement": "They agree on its sign, and span 0.36 eV (5% of ωB97M-V's).", "of_which_eV": {"zero-point": 0.04, "spin–orbit": 0.0}}, "the_ion's_relaxation_from_the_neutral's_structure_in_ωB97M-V_eV": -0.72, "the_orbital_that_is_emptied_in_ωB97M-V": {"percent_on": {"Mo 4d": 63, "C 2p": 16, "O 2p": 12, "C 2s": 5}, "rms_radius_Å": 1.8, "note": "One of the two states is a broken-symmetry singlet, which can make this orbital too local.", "without_that_electron_it_is_a": "singlet"}}, "attachment": {"vertical_electron_affinity": {"eV": {"ωB97M-V": 1.91, "PBE0-D3(BJ)": 2.09, "r²SCAN-D4": 2.18, "B2GP-PLYP-D3(BJ)": 2.29, "CCSD(T)": 2.14}, "agreement": "They agree on its sign, and span 0.38 eV (20% of ωB97M-V's).", "of_which_eV": {"spin–orbit": 0.0}}, "adiabatic_electron_affinity": {"eV": {"ωB97M-V": 2.79, "PBE0-D3(BJ)": 2.94, "r²SCAN-D4": 3.06, "B2GP-PLYP-D3(BJ)": 3.16, "CCSD(T)": 3.03}, "agreement": "They agree on its sign, and span 0.37 eV (13% of ωB97M-V's).", "of_which_eV": {"zero-point": 0.05, "spin–orbit": 0.0}}, "anion's_vertical_detachment_energy": {"eV": {"ωB97M-V": 3.15, "PBE0-D3(BJ)": 3.29, "r²SCAN-D4": 3.32, "B2GP-PLYP-D3(BJ)": 3.49, "CCSD(T)": 3.36}, "agreement": "They agree on its sign, and span 0.34 eV (11% of ωB97M-V's).", "of_which_eV": {"spin–orbit": 0.0}}, "the_ion's_relaxation_from_the_neutral's_structure_in_ωB97M-V_eV": -0.83, "the_extra_electron's_orbital_in_the_relaxed_anion_in_ωB97M-V": {"percent_on": {"Mo 4d": 42, "O 2p": 21, "C 2p": 20, "H 1s": 9, "Mo 5s": 5}, "rms_radius_Å": 2.0, "without_that_electron_it_is_a": "doublet"}}, "breaking": {"a_threshold_is": "The least energy that an electron has to bring, for two parts at rest in their lowest forms. An ion can appear later than that, since no barrier or rate of breaking is calculated, and attachment happens only at the molecule's resonances, which aren't calculated either. A negative threshold means that the step gives out energy. To break a bond into neutrals or an ion pair, an electron usually has to excite the molecule first, which can take several eV more than the energy given. Only the breaks that are listed were calculated, and another, such as one within a ligand or the loss of H2 or HX, may need less.", "breaks": [{"parts": [{"species": "Mo(CO)4", "name": "tetracarbonylmolybdenum", "spins": {"Mo(CO)4": "singlet"}, "notes": ["Its ions weren't calculated here."]}, {"species": "H", "name": "hydrogen atom", "spins": {"H": "doublet", "H⁺": "singlet", "H⁻": "singlet"}, "in_ωB97M-V_eV": {"adiabatic ionisation energy": 13.45, "adiabatic electron affinity": 0.76}}], "thresholds": [{"bond dissociation energy at 0 K": "MoH(CO)4 → Mo(CO)4 + H", "eV": {"ωB97M-V": 1.79, "PBE0-D3(BJ)": 1.64, "r²SCAN-D4": 1.66, "B2GP-PLYP-D3(BJ)": 1.51, "CCSD(T)": 1.68}, "agreement": "They agree on its sign, and span 0.28 eV (16% of ωB97M-V's).", "of_which_eV": {"zero-point": -0.17, "spin–orbit": 0.0}}, {"dissociative ionisation": "e⁻ + MoH(CO)4 → Mo(CO)4 + H⁺ + 2 e⁻", "eV": {"ωB97M-V": 15.25, "PBE0-D3(BJ)": 15.28, "r²SCAN-D4": 15.27, "B2GP-PLYP-D3(BJ)": 15.08, "CCSD(T)": 15.28}, "agreement": "They agree on its sign, and span 0.20 eV (1% of ωB97M-V's).", "of_which_eV": {"zero-point": -0.17, "spin–orbit": 0.0}, "dissociation_energy_of_MoH(CO)4⁺_into_these_in_ωB97M-V_eV": 8.13}, {"dissociative attachment": "e⁻ + MoH(CO)4 → Mo(CO)4 + H⁻", "eV": {"ωB97M-V": 1.03, "PBE0-D3(BJ)": 1.06, "r²SCAN-D4": 0.98, "B2GP-PLYP-D3(BJ)": 1.0, "CCSD(T)": 0.96}, "agreement": "They agree on its sign, and span 0.10 eV (10% of ωB97M-V's).", "of_which_eV": {"zero-point": -0.17, "spin–orbit": 0.0}, "dissociation_energy_of_MoH(CO)4⁻_into_these_in_ωB97M-V_eV": 3.82}]}, {"parts": [{"species": "MoH(CO)3", "name": "tricarbonylhydridomolybdenum", "spins": {"MoH(CO)3": "doublet", "MoH(CO)3⁺": "singlet", "MoH(CO)3⁻": "singlet"}, "in_ωB97M-V_eV": {"adiabatic ionisation energy": 7.09, "adiabatic electron affinity": 2.77}}, {"species": "CO", "name": "carbon monoxide", "spins": {"CO": "singlet", "CO⁺": "doublet"}, "in_ωB97M-V_eV": {"adiabatic ionisation energy": 14.21}, "notes": ["No form of CO⁻ was found that holds its electron and lies less than 1 eV above CO, in ωB97X-D3(BJ) and without zero-point energy."]}], "thresholds": [{"bond dissociation energy at 0 K": "MoH(CO)4 → MoH(CO)3 + CO", "eV": {"ωB97M-V": 1.4, "PBE0-D3(BJ)": 1.66, "r²SCAN-D4": 1.68, "B2GP-PLYP-D3(BJ)": 1.63, "CCSD(T)": 1.51}, "agreement": "They agree on its sign, and span 0.28 eV (20% of ωB97M-V's).", "of_which_eV": {"zero-point": -0.12, "spin–orbit": 0.0}}, {"dissociative ionisation": "e⁻ + MoH(CO)4 → MoH(CO)3⁺ + CO + 2 e⁻", "eV": {"ωB97M-V": 8.5, "PBE0-D3(BJ)": 8.89, "r²SCAN-D4": 9.06, "B2GP-PLYP-D3(BJ)": 8.87, "CCSD(T)": 8.66}, "agreement": "They agree on its sign, and span 0.56 eV (7% of ωB97M-V's).", "of_which_eV": {"zero-point": -0.03, "spin–orbit": 0.0}, "dissociation_energy_of_MoH(CO)4⁺_into_these_in_ωB97M-V_eV": 1.38}, {"dissociative ionisation": "e⁻ + MoH(CO)4 → MoH(CO)3 + CO⁺ + 2 e⁻", "eV": {"ωB97M-V": 15.62, "PBE0-D3(BJ)": 15.64, "r²SCAN-D4": 15.52, "B2GP-PLYP-D3(BJ)": 15.66, "CCSD(T)": 15.51}, "agreement": "They agree on its sign, and span 0.15 eV (1% of ωB97M-V's).", "of_which_eV": {"zero-point": -0.11, "spin–orbit": 0.0}, "dissociation_energy_of_MoH(CO)4⁺_into_these_in_ωB97M-V_eV": 8.5}, {"dissociative attachment": "e⁻ + MoH(CO)4 → MoH(CO)3⁻ + CO", "eV": {"ωB97M-V": -1.37, "PBE0-D3(BJ)": -1.29, "r²SCAN-D4": -1.33, "B2GP-PLYP-D3(BJ)": -1.59, "CCSD(T)": -1.64}, "agreement": "They agree on its sign, and span 0.35 eV (26% of ωB97M-V's).", "of_which_eV": {"zero-point": -0.14, "spin–orbit": 0.0}, "dissociation_energy_of_MoH(CO)4⁻_into_these_in_ωB97M-V_eV": 1.41}, {"ion pair": "e⁻ + MoH(CO)4 → MoH(CO)3⁻ + CO⁺ + e⁻", "eV": {"ωB97M-V": 12.84, "PBE0-D3(BJ)": 12.69, "r²SCAN-D4": 12.51, "B2GP-PLYP-D3(BJ)": 12.44, "CCSD(T)": 12.36}, "agreement": "They agree on its sign, and span 0.48 eV (4% of ωB97M-V's).", "of_which_eV": {"zero-point": -0.13, "spin–orbit": 0.0}}]}], "notes": ["Some or all of the channels that give an ion of Mo(CO)4 are missing here, and they may need much less than those given."]}, "structures": [{"species": "MoH(CO)4", "spin": "doublet", "⟨S²⟩_in_ωB97M-V": 0.76, "spins_relaxed": ["doublet", "quartet", "sextet"], "starts_relaxed": {"by the learned potential": 42, "by DFT": 5}, "in_ωB97X-D3(BJ)": {"parts": [{"part": "Mo", "count": 1, "Hirshfeld_charge_e": 0.33, "Hirshfeld_spin": 0.66}, {"part": "H", "count": 1, "distances_Å": {"Mo–H": 1.676}, "Hirshfeld_charge_e": -0.06, "Hirshfeld_spin": 0.0}, {"part": "CO", "count": 2, "distances_Å": {"Mo–C": 2.023}, "Hirshfeld_charge_e": -0.06, "Hirshfeld_spin": 0.15}, {"part": "CO", "count": 2, "distances_Å": {"Mo–C": 2.043}, "Hirshfeld_charge_e": -0.08, "Hirshfeld_spin": 0.02}], "angles_degrees": {"C–Mo–C": [90, 135, 179], "C–Mo–H": [67, 89]}, "zero_point_energy_eV": 1.08, "atoms_Å": "Mo 0.000 0.000 0.000; H -0.360 1.374 -0.890; C -0.126 1.663 1.145; O -0.235 2.686 1.634; C -1.999 -0.324 0.271; O -3.123 -0.462 0.395; C 1.990 0.357 -0.293; O 3.087 0.600 -0.485; C -0.213 -0.383 -1.975; O -0.365 -0.420 -3.104"}}, {"species": "MoH(CO)4⁺", "spin": "singlet", "spins_relaxed": ["singlet", "triplet", "quintet"], "electronic_energies_of_other_low_spins_over_this_one_eV": {"triplet": {"ωB97M-V": 0.24, "PBE0-D3(BJ)": 0.51, "r²SCAN-D4": 0.56, "B2GP-PLYP-D3(BJ)": 0.51}}, "starts_relaxed": {"by the learned potential": 40, "by DFT": 6}, "in_ωB97X-D3(BJ)": {"parts": [{"part": "Mo", "count": 1, "Hirshfeld_charge_e": 0.6}, {"part": "H", "count": 1, "distances_Å": {"Mo–H": 1.65}, "Hirshfeld_charge_e": 0.02}, {"part": "CO", "count": 1, "distances_Å": {"Mo–C": 2.09}, "Hirshfeld_charge_e": 0.11}, {"part": "CO", "count": 2, "distances_Å": {"Mo–C": 1.977}, "Hirshfeld_charge_e": 0.07}, {"part": "CO", "count": 1, "distances_Å": {"Mo–C": 2.136}, "Hirshfeld_charge_e": 0.14}], "angles_degrees": {"C–Mo–C": [82, 100, 104, 177], "C–Mo–H": [60, 70, 113]}, "zero_point_energy_eV": 1.124, "atoms_Å": "Mo 0.000 0.000 0.000; H -0.322 1.104 -1.183; C 0.105 0.843 1.909; O 0.153 1.348 2.913; C -1.737 0.944 -0.005; O -2.729 1.488 -0.010; C 1.313 1.427 -0.386; O 2.063 2.245 -0.604; C -0.087 -0.968 -1.902; O -0.147 -1.418 -2.927"}}, {"species": "MoH(CO)4⁻", "spin": "singlet", "spins_relaxed": ["singlet", "triplet"], "starts_relaxed": {"by the learned potential": 40, "by DFT": 4}, "in_ωB97X-D3(BJ)": {"parts": [{"part": "Mo", "count": 1, "Hirshfeld_charge_e": 0.15}, {"part": "H", "count": 1, "distances_Å": {"Mo–H": 1.859}, "Hirshfeld_charge_e": -0.24}, {"part": "CO", "count": 2, "distances_Å": {"Mo–C": 2.027}, "Hirshfeld_charge_e": -0.18}, {"part": "CO", "count": 2, "distances_Å": {"Mo–C": 1.933}, "Hirshfeld_charge_e": -0.27}], "angles_degrees": {"C–Mo–C": [86, 89, 176], "C–Mo–H": [92, 137]}, "zero_point_energy_eV": 1.034, "atoms_Å": "Mo 0.000 0.000 0.000; H 1.454 -0.784 -0.853; C -0.373 -1.690 1.055; O -0.666 -2.597 1.698; C 0.277 1.744 -0.996; O 0.350 2.773 -1.505; C -0.309 1.020 1.612; O -0.449 1.633 2.593; C -1.900 0.172 -0.310; O -3.040 0.248 -0.536"}}], "notes_on_the_results": {"doubts": ["ωB97M-V is 0.48 eV from CCSD(T) for e⁻ + MoH(CO)4 → MoH(CO)3⁻ + CO⁺ + e⁻, so the main value is unsure.", "In ωB97M-V, MoH(CO)4⁺ at the neutral's structure is a mixture of spins (⟨S²⟩ is 0.23, against 0.00 for a pure singlet), and no energy is corrected for that."]}, "run_times": ["search over shapes, conformers and spins, with the learned potential OrbMol-v2 (10 atoms): 33 s on 4 vCPUs (AMD EPYC).", "ωB97X-D3(BJ) relaxations of a neutral species, with its vibrations, and its single points in four functionals and with spin–orbit coupling, and its ions at that structure, its Hartree–Fock orbitals and its dipole in small fields, in PySCF, 2 runs (8 to 10 atoms): 1,374 to 3,008 s each on 8 vCPUs (AMD EPYC).", "CCSD(T) in a quadruple-zeta basis, in PySCF, 7 runs (9 to 10 atoms): 842 to 11,348 s each on 32 vCPUs (AMD EPYC, Intel Xeon).", "search over the ions' shapes, conformers and spins, with the learned potential OrbMol-v2, 2 runs (8 to 10 atoms): 69 to 72 s each on 4 vCPUs (AMD EPYC).", "ωB97X-D3(BJ) relaxations of a cation, with its vibrations, and its single points in four functionals and with spin–orbit coupling, in PySCF, 2 runs (8 to 10 atoms): 1,526 to 1,828 s each on 8 vCPUs (AMD EPYC).", "ωB97X-D3(BJ) relaxations of an anion, with its vibrations, and its single points in four functionals and with spin–orbit coupling, in PySCF, 2 runs (8 to 10 atoms): 1,039 to 1,493 s each on 8 vCPUs (AMD EPYC).", "ωB97X-D3(BJ) relaxations of a neutral species, with its vibrations, and its single points in four functionals and with spin–orbit coupling, in PySCF (9 atoms): 640 s on 8 vCPUs (AMD EPYC).", "ωB97X-D3(BJ) relaxations of a neutral species, with its vibrations, and its single points in four functionals and with spin–orbit coupling, and its ions at that structure, its Hartree–Fock orbitals and its dipole in small fields, in PySCF, 2 runs (1 to 2 atoms): 6 to 21 s each on 4 vCPUs (AMD EPYC).", "CCSD(T) in a quadruple-zeta basis, in PySCF, 5 runs (1 to 2 atoms): 4 to 11 s each on 4 vCPUs (AMD EPYC).", "ωB97X-D3(BJ) relaxations of a cation, with its vibrations, and its single points in four functionals and with spin–orbit coupling, in PySCF, 2 runs (1 to 2 atoms): 4 to 26 s each on 4 vCPUs (AMD EPYC).", "ωB97X-D3(BJ) relaxations of an anion, with its vibrations, and its single points in four functionals and with spin–orbit coupling, in PySCF (1 atoms): 4 s on 4 vCPUs (AMD EPYC).", "CCSD(T) in a quadruple-zeta basis, in PySCF, 6 runs (8 atoms): 401 to 3,657 s each on 16 vCPUs (AMD EPYC, Intel Xeon).", "ωB97X-D3(BJ) relaxations of an anion, in PySCF (2 atoms): 14 s on 4 vCPUs (AMD EPYC).", "a repeat of two charges' ωB97M-V single points, for the orbital between them, in PySCF (10 atoms): 219 s on 8 vCPUs (Intel Xeon)."]}